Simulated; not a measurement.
{"formula": "Ru2PdGa3", "space_group": "Cmmm", "property": "relaxed structure and formation energy", "method": {"name": "r²SCAN", "program": "dft", "known_error": "On alloys and other crystals with few anions or none in our tests, it missed measured formation enthalpies by 0.05 eV per atom and volumes by 1.5% on average. Its competing phases and elements may have used any of our builds. Put on one zero, their energies agreed within 0.13 meV per atom in nine of ten, but about one magnetic run in fifty ended in another state."}, "notes": ["A learned potential took the relaxation's first steps, and DFT finished it. No distortion of lower symmetry was looked for, except any that an order of spins or orbitals brings, so the crystal may be unstable against one.", "The hull is built from a list of measured and predicted phases of these elements, in the same method. Most of those were relaxed by a learned potential and then loosely by DFT, which in a few left the potential's cell as it was.", "In our tests the cohesive energies of 22 transition metals missed by 0.4 eV per atom on average, and a compound carries its elements' errors in proportion.", "The states at the Fermi level are averaged over about 0.1 eV.", "A label such as Ga1 counts that element's sites, in the structure's order.", "The formation energy is relative to hcp Ru, fcc Pd (ferromagnetic in r²SCAN, unlike the real metal; the moments lower that metal by about 10 meV per Pd atom) and α-Ga."], "caution": "Some of these results are doubtful; see the notes after them.", "structure": {"cell": {"a": 4.194, "b": 12.764, "c": 3.074}, "sites": [["Ru", "4i", 0, 0.3399, 0], ["Pd", "2a", 0, 0, 0], ["Ga", "2c", 0.5, 0, 0.5], ["Ga", "4j", 0, 0.1742, 0.5]], "relaxed_in": "r²SCAN", "before_relaxation": {"source": "a guess, made by putting other elements into another crystal's structure, and relaxing or resizing it with learned potentials", "space_group": "Cmmm", "cell": {"a": 4.198, "b": 12.734, "c": 3.072}, "sites": [["Ru", "4i", 0, 0.3389, 0], ["Pd", "2a", 0, 0, 0], ["Ga", "2c", 0.5, 0, 0.5], ["Ga", "4j", 0, 0.1728, 0.5]]}}, "values": {"formation_energy_eV_per_atom": -0.494, "energy_above_hull_meV_per_atom": 0, "cohesive_energy_eV_per_atom": 4.7, "band_gap_eV": 0.0, "states_at_fermi_level_per_eV_per_atom": 0.2, "unenhanced_sommerfeld_coefficient_mJ_per_K2_per_mol_of_atoms": 0.48, "density_g_per_cm3": 10.45, "volume_Å3_per_atom": 13.71, "magnetic_order": "none", "dimensions_of_bonding": 3, "is_polar": false, "nearest_neighbours_Å": {"Ru–Ga": 2.56, "Pd–Ga": 2.6}, "neighbours": {"Ru": "8 Ga (2 at 2.56 and 6 at 2.61 Å), 2 Pd at 2.93 Å and 4 Ru (2 at 3.07 and 2 at 3.11 Å)", "Pd": "8 Ga (4 at 2.60 and 4 at 2.70 Å), 4 Ru at 2.93 Å and 2 Pd at 3.07 Å", "Ga1": "4 Ru at 2.56 Å, 4 Pd at 2.60 Å and 6 Ga (4 at 3.06 and 2 at 3.07 Å)", "Ga2": "6 Ru at 2.61 Å, 2 Pd at 2.70 Å and 6 Ga (2 at 2.85, 2 at 3.06 and 2 at 3.07 Å)"}, "lowest_mixture_of_other_formulas": [{"formula": "Ru3PdGa4", "space_group": "Pmmm", "share_of_atoms": 0.889, "formation_energy_eV_per_atom": -0.45, "structure_is_from": "Alexandria"}, {"formula": "PdGa", "space_group": "P2_13", "share_of_atoms": 0.111, "formation_energy_eV_per_atom": -0.656, "structure_is_from": "the Materials Project"}], "energy_above_that_mixture_meV_per_atom": -21}, "notes_on_the_results": {"notes": ["Learned potentials relaxed some other structures of this formula and put them higher, and DFT didn't calculate them, so one may still be lower. The nearest is in space group P4/mmm, and is estimated to lie about 30 meV per atom higher.", "The relaxed crystal is itself among the listed phases, one built by analogy with a form of LiRu₂Ga₃.", "No lower state came from starting with parallel spins."]}, "run_times": {"relaxation_and_ground_state": ["The learned potential PET-MAD, first guess at the structure, which DFT may not use (6 atoms): 10 s on 4 vCPUs (AMD EPYC).", "r²SCAN single point, 5 runs (6 atoms): from 6 s (384 k-points, light settings) to 16 s (1,080 k-points) on 4 vCPUs (AMD EPYC), summing to 59 s.", "r²SCAN relaxation (6 atoms, 432 k-points, 5 steps): 16 s on 4 vCPUs (AMD EPYC).", "r²SCAN single point with band energies (6 atoms, 560 k-points, bands at 415 k-points): 10 s on 16 vCPUs (AMD EPYC).", "Together these used 8.3 vCPU-minutes."]}}